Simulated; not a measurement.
{"formula": "V3SIBr6", "space_group": "Cm", "property": "band gap", "method": {"name": "HSE06, without phonons or spin–orbit coupling, but for the values that name the coupling", "program": "dft", "known_error": "In our tests on 44 magnetic insulators of 3d metals, HSE06 missed the measured gap, mostly an edge of absorption, by 0.7 eV on average, and was usually too wide."}, "notes": ["The least direct gap is taken within one spin.", "HSE06's band edges were sought on its k-mesh, at points where the ground state's bands lie at or near their edges, and where its own levels pointed to a narrower gap. So a place that symmetry doesn't fix is usually taken from those bands, and is only rough.", "HSE06 can hold up moments and open a false gap in a compound that is really a metal, as many with one d electron or a mixed valence are.", "That is with the moments along c, and is only an estimate, since a magnet's band edges may be other states in the two methods.", "Coordinates of k are in the reciprocal axes of the conventional cell.", "The remaining notes are on the crystal's structure and ground state.", "r²SCAN+U+rVV10 can choose the wrong magnetic order, or give one to a crystal that really has none.", "With a U, an order of the d orbitals can distort a crystal far more than it really does."], "caution": "The crystal's structure or ground state is in some doubt; see the notes after the results.", "values": {"band_gap_eV": 2.07, "gap_type": "indirect", "valence_top_at": "near k = (1, 0.33, 0)", "conduction_bottom_at": "zone-boundary point k = (0, 0, 0.5)", "least_direct_gap_eV": 2.11, "least_direct_gap_at": "zone-boundary point k = (0, 0, 0.5)", "band_gap_with_spin_orbit_eV": 2.04, "sizes_of_the_largest_moments_within_atomic_spheres_μB": {"V": 1.83}}, "structure": {"cell": {"a": 13.011, "b": 7.313, "c": 6.175, "beta": 90.67}, "sites": [["V", "2a", 0, 0, 0], ["V", "4b", 0.2417, 0.2313, 0.9934], ["S", "2a", 0.16, 0, 0.7942], ["I", "2a", 0.8279, 0, 0.2737], ["Br", "2a", 0.3247, 0, 0.2477], ["Br", "2a", 0.6649, 0, 0.7781], ["Br", "4b", 0.0813, 0.2417, 0.2377], ["Br", "4b", 0.4109, 0.2528, 0.7781]], "relaxed_in": "r²SCAN+U+rVV10 (U = 1 eV on V)", "starting_structure": "a calculated one, made by putting other elements into a structure from the Materials Project or the Crystallography Open Database and relaxing it with the learned potential PET-OMat"}, "ground_state": {"method": "r²SCAN+U+rVV10", "program": "dft", "energy_above_hull_meV_per_atom": 42, "band_gap_eV": 0.92, "band_gap_with_spin_orbit_eV": 0.89, "magnetic_order": "ferromagnetic", "kind_of_order_is_decided_in_this_method": false}, "notes_on_the_results": {"notes": ["Both edges belong to the majority spin.", "The gap with spin–orbit coupling is HSE06's, less the 0.03 eV that the coupling takes from the gap in r²SCAN+U+rVV10 on this structure.", "The remaining notes are on the crystal's structure and ground state.", "The crystal's relaxation began in space group P3m1 with 11 atoms in the primitive cell, and didn't keep that symmetry.", "The magnetic order is undecided, since an order that lay near or below parallel spins in rougher runs has no final run on this structure."]}, "run_times": {"this_property": ["HSE06 single point with band energies (11 atoms, 30 k-points, bands at 6 k-points, spin-polarised): 2.3 min on 16 vCPUs (Intel Xeon)."]}}